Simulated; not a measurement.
{"formula": "BaCaGe", "space_group": "P4/nmm", "property": "Bader charges", "method": {"name": "r²SCAN, with Bader's analysis of the density", "program": "our DFT code", "known_error": "In our tests on over 100 crystals, our DFT code's and VASP's mean charges of an element differed by 0.01 e in the median, and by about 0.3 e at most, in perchlorates, where our DFT code's match a calculation with all the electrons."}, "notes": ["A Bader charge is not an oxidation state: in a salt it's usually smaller, and in an alloy it also counts how the atoms share the space.", "Our own script averages the atoms' charges, and gives any maximum of the density on a bond between two like atoms of a non-metal or metalloid to those atoms."], "caution": "The crystal's structure or ground state is in some doubt; see the notes after the results.", "values": {"mean_charges_e": {"Ba": 1.15, "Ca": 1.28, "Ge": -2.43}, "mean_basin_volumes_Å3": {"Ba": 33.8, "Ca": 16.1, "Ge": 52.2}}, "structure": {"origin_choice": 2, "cell": {"a": 5.08, "c": 7.917}, "sites": [["Ba", "2c", 0.25, 0.25, 0.3637], ["Ca", "2a", 0.75, 0.25, 0], ["Ge", "2c", 0.25, 0.25, 0.7824]], "relaxed_in": "r²SCAN", "starting_structure": "a calculated one from the Alexandria database"}, "ground_state": {"method": "r²SCAN", "program": "our DFT code", "energy_above_hull_meV_per_atom": 0, "magnetic_order": "none"}, "notes_on_the_results": {"notes": ["The remaining notes are on the crystal's structure and ground state.", "In r²SCAN, a gap as narrow as this crystal's is often half the real one, or less."]}, "run_times": {"this_property": ["Our DFT code, r²SCAN single point with Bader charges (6 atoms, 192 k-points): 12 s on 4 vCPUs (AMD EPYC)."]}}